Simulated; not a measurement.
{"formula": "BaVO3Cl", "space_group": "Pnma", "property": "phonon spectrum", "method": {"name": "harmonic phonons by finite displacements in r²SCAN", "program": "The DFT code for the forces and phonopy 4.13 for the interpolation, with our own scripts for the force constants and sums", "known_error": "In our tests of r²SCAN on insulators without moments, the highest optical frequency at Γ, without any longitudinal shift, was typically 1.3% from the measured one (91 crystals) and the entropy at 298 K 1.2% (62), with nine in ten within about 6 and 4%, but one soft polar mode was 30% too low."}, "notes": ["The force constants are from frozen waves at 8 distinct wavevectors, on a superlattice that is at least 10 Å across.", "The LO–TO splitting is from Born charges and ε∞ found by perturbation theory with r²SCAN.", "The optical frequencies at Γ are without the shift of the longitudinal modes.", "The sums over the modes are given whether or not the crystal survives to each temperature, and leave out anharmonicity and thermal expansion.", "An instability between the calculated wavevectors could be missed, as could a weak one to a uniform strain.", "The Debye temperature is that of a Debye spectrum with the same mean frequency, and can lie far from the usual one, which rests on the sound waves.", "The dispersion's lines are in the reciprocal axes of the conventional cell, and run from Γ up to the wave that doubles the primitive cell. A point with * is interpolated, which is least sure for the lowest branches, and can make a real mode imaginary. At ζ = 0 the longitudinal modes have their shift for that direction.", "Wavevectors q are in the reciprocal axes of the conventional cell.", "The remaining notes are on the crystal's structure and ground state.", "In our tests on thirteen oxides of pentavalent V, the gap in r²SCAN was from 13% narrower than the measured one to 30% wider, and more often wider."], "structure": {"cell": {"a": 10.516, "b": 5.271, "c": 7.387}, "sites": [["Ba", "4c", 0.1958, 0.25, 0.0972], ["V", "4c", 0.0428, 0.25, 0.5485], ["O", "4c", 0.143, 0.25, 0.7142], ["O", "8d", 0.0932, 0.5073, 0.4058], ["Cl", "4c", 0.3956, 0.25, 0.4251]], "relaxed_in": "r²SCAN", "starting_structure": "a calculated one from the Materials Project"}, "values": {"has_imaginary_modes": false, "highest_frequency_cm-1": 1013, "optical_frequencies_at_gamma_cm-1": [45, 60, 62, 66, 71, 73, 86, 87, 90, 94, 106, 112, 115, 122, 124, 125, 128, 135, 137, 138, 140, 146, 147, 155, 166, 166, 170, 171, 177, 198, 200, 202, 208, 210, 218, 252, 254, 260, 261, 264, 264, 272, 273, 368, 381, 382, 382, 396, 396, 414, 424, 496, 496, 524, 528, 530, 532, 597, 622, 690, 693, 700, 705, 762, 769, 972, 984, 992, 1003], "highest_longitudinal_frequency_at_gamma_cm-1": 1013, "frequencies_at_zone_boundary_cm-1": {"q = (1/2, 0, 0)": [30, 30, 35, 35, 65, 65, 71, 71, 76, 76, 88, 88, 89, 89, 114, 114, 124, 124, 127, 127, 139, 139, 141, 141, 145, 145, 162, 162, 173, 173, 193, 193, 199, 199, 205, 205, 215, 215, 253, 253, 260, 260, 264, 264, 272, 272, 375, 375, 381, 381, 396, 396, 420, 420, 496, 496, 526, 526, 532, 532, 629, 629, 692, 692, 702, 702, 766, 766, 986, 986, 1000, 1000], "q = (0, 1/2, 1/2)": [44, 44, 64, 64, 67, 67, 82, 82, 94, 94, 96, 96, 112, 112, 114, 114, 118, 118, 119, 119, 137, 137, 141, 141, 160, 160, 161, 161, 195, 195, 198, 198, 211, 211, 214, 214, 250, 250, 252, 252, 298, 298, 298, 298, 332, 332, 335, 335, 412, 412, 416, 416, 492, 492, 492, 492, 525, 525, 527, 527, 682, 682, 690, 690, 715, 715, 734, 734, 978, 978, 984, 984], "q = (0, 0, 1/2)": [47, 47, 48, 48, 60, 60, 77, 77, 79, 79, 83, 83, 95, 95, 114, 114, 118, 118, 124, 124, 143, 143, 145, 145, 156, 156, 168, 168, 168, 168, 175, 175, 185, 185, 216, 216, 217, 217, 250, 250, 261, 261, 262, 262, 272, 272, 373, 373, 381, 381, 396, 396, 420, 420, 496, 496, 526, 526, 532, 532, 613, 613, 692, 692, 705, 705, 775, 775, 986, 986, 1006, 1006], "q = (1/2, 0, 1/2)": [49, 49, 58, 58, 59, 59, 65, 65, 80, 80, 88, 88, 102, 102, 108, 108, 117, 117, 123, 123, 143, 143, 144, 144, 147, 147, 168, 168, 173, 173, 177, 177, 185, 185, 216, 216, 220, 220, 250, 250, 262, 262, 262, 262, 272, 272, 372, 372, 381, 381, 396, 396, 419, 419, 496, 496, 526, 526, 532, 532, 613, 613, 692, 692, 706, 706, 773, 773, 988, 988, 1004, 1004], "q = (0, 1/2, 0)": [50, 50, 58, 58, 62, 62, 75, 75, 88, 88, 98, 98, 112, 112, 115, 115, 121, 121, 123, 123, 138, 138, 144, 144, 162, 162, 162, 162, 197, 197, 199, 199, 206, 206, 206, 206, 249, 249, 252, 252, 297, 297, 300, 300, 333, 333, 340, 340, 412, 412, 418, 418, 492, 492, 493, 493, 524, 524, 528, 528, 686, 686, 686, 686, 715, 715, 744, 744, 976, 976, 982, 982], "q = (1/2, 1/2, 1/2)": [54, 54, 54, 54, 77, 77, 77, 77, 94, 94, 94, 94, 112, 112, 112, 112, 117, 117, 117, 117, 138, 138, 138, 138, 162, 162, 162, 162, 196, 196, 196, 196, 212, 212, 212, 212, 251, 251, 251, 251, 298, 298, 298, 298, 333, 333, 333, 333, 414, 414, 414, 414, 492, 492, 492, 492, 526, 526, 526, 526, 686, 686, 686, 686, 725, 725, 725, 725, 981, 981, 981, 981], "q = (1/2, 1/2, 0)": [56, 56, 56, 56, 72, 72, 72, 72, 89, 89, 89, 89, 114, 114, 114, 114, 122, 122, 122, 122, 140, 140, 140, 140, 163, 163, 163, 163, 198, 198, 198, 198, 206, 206, 206, 206, 250, 250, 250, 250, 298, 298, 298, 298, 337, 337, 337, 337, 415, 415, 415, 415, 492, 492, 492, 492, 526, 526, 526, 526, 686, 686, 686, 686, 728, 728, 728, 728, 980, 980, 980, 980]}, "dispersion_cm-1": {"(ζ, 0, 0)": {"ζ = 0": [0, 0, 0, 45, 60, 62, 66, 71, 73, 86, 87, 90, 94, 108, 111, 115, 124, 125, 128, 133, 135, 138, 140, 146, 147, 148, 155, 166, 170, 171, 177, 198, 200, 202, 204, 208, 210, 218, 252, 254, 260, 261, 264, 264, 272, 273, 368, 381, 382, 382, 396, 396, 414, 424, 496, 496, 524, 528, 530, 532, 622, 634, 690, 693, 700, 705, 762, 769, 984, 992, 993, 1003], "ζ = 1/4*": [16, 18, 37, 40, 51, 63, 66, 72, 78, 85, 87, 89, 92, 100, 110, 116, 123, 125, 128, 130, 137, 139, 141, 143, 145, 147, 158, 165, 171, 173, 182, 198, 199, 201, 203, 207, 212, 217, 252, 254, 260, 260, 264, 264, 272, 273, 370, 380, 381, 382, 396, 396, 416, 423, 496, 496, 525, 527, 531, 532, 624, 633, 691, 693, 701, 704, 763, 768, 984, 989, 996, 1002], "ζ = 1/2": [30, 30, 35, 35, 65, 65, 71, 71, 76, 76, 88, 88, 89, 89, 114, 114, 124, 124, 127, 127, 139, 139, 141, 141, 145, 145, 162, 162, 173, 173, 193, 193, 199, 199, 205, 205, 215, 215, 253, 253, 260, 260, 264, 264, 272, 272, 375, 375, 381, 381, 396, 396, 420, 420, 496, 496, 526, 526, 532, 532, 629, 629, 692, 692, 702, 702, 766, 766, 986, 986, 1000, 1000]}, "(0, ζ, 0)": {"ζ = 0": [0, 0, 0, 45, 60, 62, 66, 71, 73, 86, 87, 92, 94, 106, 111, 115, 122, 124, 125, 128, 135, 137, 138, 140, 146, 147, 157, 166, 166, 170, 171, 177, 198, 200, 202, 210, 211, 218, 252, 254, 260, 261, 264, 264, 272, 368, 378, 382, 382, 396, 396, 414, 424, 432, 496, 496, 524, 530, 532, 597, 622, 686, 690, 693, 700, 705, 762, 769, 972, 984, 992, 1003], "ζ = 1/4*": [31, 32, 54, 62, 63, 67, 73, 80, 80, 85, 85, 108, 109, 110, 115, 117, 120, 121, 124, 124, 127, 129, 151, 154, 161, 162, 165, 167, 177, 179, 186, 192, 199, 200, 202, 208, 221, 221, 251, 253, 254, 257, 279, 281, 350, 362, 375, 380, 393, 401, 412, 417, 426, 463, 493, 497, 509, 513, 577, 595, 605, 688, 689, 690, 696, 713, 759, 764, 972, 980, 987, 995], "ζ = 1/2": [50, 50, 58, 58, 62, 62, 75, 75, 88, 88, 98, 98, 112, 112, 115, 115, 121, 121, 123, 123, 138, 138, 144, 144, 162, 162, 162, 162, 197, 197, 199, 199, 206, 206, 206, 206, 249, 249, 252, 252, 297, 297, 300, 300, 333, 333, 340, 340, 412, 412, 418, 418, 492, 492, 493, 493, 524, 524, 528, 528, 686, 686, 686, 686, 715, 715, 744, 744, 976, 976, 982, 982]}, "(0, 0, ζ)": {"ζ = 0": [0, 0, 0, 45, 60, 62, 66, 71, 73, 86, 87, 90, 94, 106, 112, 122, 124, 125, 126, 128, 137, 138, 140, 146, 147, 155, 166, 166, 169, 170, 177, 182, 198, 200, 202, 208, 210, 218, 252, 254, 260, 261, 264, 264, 272, 273, 368, 381, 382, 382, 396, 396, 417, 424, 496, 496, 524, 528, 530, 532, 597, 635, 690, 693, 700, 705, 769, 779, 972, 992, 1003, 1013], "ζ = 1/4*": [26, 26, 46, 49, 61, 62, 64, 72, 76, 82, 85, 89, 95, 102, 112, 119, 119, 123, 124, 127, 141, 141, 144, 145, 147, 159, 164, 166, 168, 172, 176, 177, 189, 192, 211, 213, 213, 218, 251, 252, 260, 261, 262, 264, 272, 273, 370, 378, 381, 382, 396, 396, 418, 423, 496, 496, 525, 527, 531, 532, 601, 627, 691, 693, 702, 705, 771, 777, 976, 992, 1004, 1010], "ζ = 1/2": [47, 47, 48, 48, 60, 60, 77, 77, 79, 79, 83, 83, 95, 95, 114, 114, 118, 118, 124, 124, 143, 143, 145, 145, 156, 156, 168, 168, 168, 168, 175, 175, 185, 185, 216, 216, 217, 217, 250, 250, 261, 261, 262, 262, 272, 272, 373, 373, 381, 381, 396, 396, 420, 420, 496, 496, 526, 526, 532, 532, 613, 613, 692, 692, 705, 705, 775, 775, 986, 986, 1006, 1006]}}, "density_of_states": {"bin_width_cm-1": 100, "percent_of_modes": [17, 29, 14, 8, 9, 6, 7, 4, 0, 5, 1]}, "mean_frequency_cm-1": 322, "mean_frequency_by_element_cm-1": {"Ba": 89, "V": 372, "O": 437, "Cl": 159}, "debye_temperature_of_the_mean_frequency_K": 617, "widest_gap_cm-1": 193, "branch_groups": [{"branches": 68, "range_cm-1": [0, 779], "kinetic_energy_percent": {"O": 49, "Ba": 18, "Cl": 18, "V": 16}}, {"branches": 4, "range_cm-1": [972, 1013], "kinetic_energy_percent": {"O": 74, "V": 26}}], "zero_point_energy_meV_per_atom": 59.8, "vibrational_free_energy_meV_per_atom": {"50 K": 59, "100 K": 56, "200 K": 42, "298 K": 20, "600 K": -85, "1000 K": -280}, "vibrational_entropy_J_per_K_mol_atoms": {"50 K": 2.8, "100 K": 8.4, "200 K": 18.0, "298 K": 25.4, "600 K": 40.5, "1000 K": 52.7}, "isochoric_heat_capacity_J_per_K_mol_atoms": {"50 K": 5.3, "100 K": 10.9, "200 K": 16.8, "298 K": 19.8, "600 K": 23.2, "1000 K": 24.3}, "isochoric_specific_heat_at_298_K_J_per_g_K": 0.437, "mean_on_site_force_constant_N_per_m": {"Ba": 78, "V": 638, "O": 241, "Cl": 58}, "rms_displacement_along_one_axis_at_298_K_Å": {"Ba": 0.105, "V": 0.083, "O": 0.108, "Cl": 0.121}, "rms_displacement_along_one_axis_at_0_K_Å": {"Ba": 0.04, "V": 0.041, "O": 0.062, "Cl": 0.059}, "rms_displacement_by_axis_at_298_K_Å": {"Ba": {"a": 0.101, "b": 0.11, "c": 0.103}, "V": {"a": 0.089, "b": 0.069, "c": 0.09}, "O": {"a": 0.112, "b": 0.101, "c": 0.111}, "Cl": {"a": 0.112, "b": 0.103, "c": 0.144}}}, "ground_state": {"method": "r²SCAN", "program": "dft", "energy_above_hull_meV_per_atom": 0, "magnetic_order": "none"}, "notes_on_the_results": {"notes": ["The zone's boundary is listed only where a wave doubles the cell. The softest mode there has 54% of its kinetic energy on Ba, 16% on O, 16% on V and 13% on Cl, and moves the atoms mostly along b."]}, "run_times": {"this_property": ["r²SCAN single point (24 atoms, 64 k-points): 33 s on 4 vCPUs (AMD EPYC).", "r²SCAN single point, 92 runs: from 14 s (24 atoms, 64 k-points) to 37 s (48 atoms, 32 k-points) on 16 vCPUs, summing to 40 min.", "r²SCAN DFPT permittivity and Born charges with their ground state (24 atoms, 36 k-points, further k-points of its own for the field's response): 23 s on 16 vCPUs (AMD EPYC).", "phonopy, phonon spectrum and thermal properties from given force constants (24 atoms): 5 s on 4 vCPUs (Intel Xeon).", "phonopy, phonon density of states from given force constants (24 atoms): 2 s on 4 vCPUs (AMD EPYC).", "phonopy, phonon dispersion from given force constants (24 atoms): 2 s on 4 vCPUs (AMD EPYC).", "Together these used 11 vCPU-hours."]}}